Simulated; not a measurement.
{"property": "energy of a planar fault", "host": "Hf", "host_structure": "hcp", "fault": "I3 (T2) stacking fault on (0 0 0 1)", "series": ["The I3 (T2) stacking fault on (0 0 0 1) in hcp crystals", "Planar faults in hcp Hf"], "definition": "The energy is the excess over the perfect crystal, for each unit of the fault's area.", "method": "r²SCAN, with plane waves and PAW, in a periodic cell of 12 atoms with no vacuum, and one fault in its 30 Å. The stacking defines the structure, so none was searched for. The atoms and the cell relaxed along the normal, keeping the threefold symmetry. The plane waves faded out smoothly about a cutoff of 330 eV, with Gaussian smearing of 0.2 eV, and energies are taken to zero width. It was relaxed on 19×19×2 k-points, and its energy is on 35×35×4. The DFT code's search for lower electronic states ran on each final structure, and included magnetic ones. PBEsol, RPBE and LDA repeated it as single points on r²SCAN's structures, at 300, 300 and 300 eV. The structures were scaled by 0.989 for PBEsol, 1.012 for RPBE and 0.977 for LDA, which brings the pure host to that functional's own volume. There is no spin–orbit coupling, and no vibration or temperature. Neighbours are listed out to 3.81 Å, or to 1.22 times the nearest one's distance if that is more.", "known_errors": "Against measured intrinsic faults in eight fcc metals, three of them from compilations, the median error was 7% (11 mJ/m²) in r²SCAN, 9% in PBEsol and 21% in RPBE. Other stackings weren't checked, nor any hcp metal but Co. Cells half as long again moved 14 faults' energies by 1.2 mJ/m² (0.5%) on average, and at most by 9 (2.5%). A metal's expansion is an estimate, corrected by the finer mesh's stress and a guessed stiffness, and can differ by 0.05 Å from its relaxed structure's.", "fault_energy_mJ_per_m2": {"r2SCAN": 402, "PBEsol": 397, "RPBE": 341, "LDA": 430}, "agreement": "The methods agree on the sign. They span 89, or 23% of their mean size.", "at_the_fault_r2SCAN": {"energy_for_each_cell_of_the_plane_meV": 222.2, "area_of_that_cell_ang2": 8.86, "on_the_coarser_mesh_mJ_per_m2": 401, "expansion_along_the_normal_ang": 0.11, "before_relaxing_mJ_per_m2": 415, "layers_by_cubic_or_hexagonal_stacking": "hhhhhchchhhh", "nearest_inequivalent_atoms": [{"element": "Hf", "height_ang": -5.09, "stacking": "hexagonal", "neighbours_ang": "3 Hf at 3.128, 3 Hf at 3.147, 6 Hf at 3.199"}, {"element": "Hf", "height_ang": -2.56, "stacking": "cubic", "neighbours_ang": "3 Hf at 3.128, 3 Hf at 3.157, 6 Hf at 3.199"}, {"element": "Hf", "height_ang": 0.0, "stacking": "hexagonal", "neighbours_ang": "6 Hf at 3.157, 6 Hf at 3.199"}]}, "perfect_crystal_r2SCAN": {"space_group": "P6_3/mmc (194)", "unstrained_cell_to_which_the_indices_refer": {"a_ang": 3.198, "b_ang": 3.198, "c_ang": 5.047, "alpha": 90.0, "beta": 90.0, "gamma": 120.0}, "bulk_modulus_at_fixed_shape_and_sites_GPa": 110, "atoms": [{"element": "Hf", "neighbours_ang": "6 Hf at 3.127, 6 Hf at 3.199"}]}, "structure_r2SCAN": {"space_group": "P-6m2 (187)", "cell_ang": [[3.199, 0.0, 0.0], [1.599, 2.77, 0.0], [0.0, 0.0, 30.391]], "atoms_ang": ["Hf 0.000 0.000 -0.050", "Hf 1.599 0.923 2.472", "Hf 0.000 0.000 5.003", "Hf 1.599 0.923 7.513", "Hf 0.000 0.000 10.061", "Hf 1.599 0.923 12.586", "Hf 3.199 1.847 15.146", "Hf 1.599 0.923 17.706", "Hf 0.000 0.000 20.231", "Hf 1.599 0.923 22.778", "Hf 0.000 0.000 25.288", "Hf 1.599 0.923 27.819"]}, "run_times": ["r²SCAN relaxation of the perfect crystal, in the DFT code (2 atoms): 20 s on 8 vCPUs (AMD EPYC).", "r²SCAN relaxation of a fault, with single points of it and of the perfect crystal, in the DFT code (12 atoms): 262 s on 16 vCPUs (AMD EPYC 9755).", "PBEsol search for the perfect crystal's volume, in the DFT code (2 atoms): 12 s on 8 vCPUs (Intel Xeon).", "PBEsol single points on r²SCAN's structures, in the DFT code (12 atoms): 104 s on 16 vCPUs (AMD EPYC 9755).", "RPBE search for the perfect crystal's volume, in the DFT code (2 atoms): 15 s on 8 vCPUs (Intel Xeon).", "RPBE single points on r²SCAN's structures, in the DFT code (12 atoms): 124 s on 16 vCPUs (AMD EPYC 9755).", "LDA search for the perfect crystal's volume, in the DFT code (2 atoms): 11 s on 8 vCPUs (Intel Xeon).", "LDA single points on r²SCAN's structures, in the DFT code (12 atoms): 62 s on 16 vCPUs (AMD EPYC)."]}